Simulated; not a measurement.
{"formula": "MgBeSe2", "space_group": "I-42d", "property": "spin–orbit splittings at the band edges", "method": {"name": "r²SCAN with spin–orbit coupling", "program": "dft", "known_error": "In our tests on 11 semiconductors with no atom heavier than tellurium, r²SCAN's split-off energies were typically 5% under the measured ones (in Carrier and Wei, arXiv:cond-mat/0403409), while its gaps are usually too narrow, and its spin splittings have had only one test against measurement (Sakano et al., arXiv:1205.3005)."}, "notes": ["The bands, and so the gap, were made self-consistent with spin–orbit coupling, with no atom moved.", "The remaining notes are on the crystal's structure and ground state.", "The gap in r²SCAN is typically 20 to 30% too narrow, by our tests."], "structure": {"cell": {"a": 5.644, "c": 10.715}, "sites": [["Mg", "4a", 0, 0, 0], ["Be", "4b", 0, 0, 0.5], ["Se", "8d", 0.2962, 0.25, 0.125]], "relaxed_in": "r²SCAN", "starting_structure": "a calculated one from the Alexandria database"}, "values": {"r²SCAN_gap_without_the_coupling_eV": 3.26, "r²SCAN_gap_with_the_coupling_eV": 3.15, "valence_top_at": "Γ", "conduction_bottom_at": "Γ", "valence_split_off_energy_eV": 0.4, "valence_spin_splitting_meV": 0, "valence_spin_splitting_coefficient_α_eV_Å": "under 0.05", "conduction_spin_splitting_meV": 0, "conduction_spin_splitting_coefficient_α_eV_Å": "under 0.05"}, "ground_state": {"method": "r²SCAN", "program": "dft", "energy_above_hull_meV_per_atom": 44, "magnetic_order": "none"}, "notes_on_the_results": {"notes": ["Without the coupling, the valence edge at Γ has three levels within 65 meV. With it, the second pair of levels there lies 46 meV lower than the first, and the third 428 meV lower. That fits one threefold level which the crystal field has split, with a split-off energy of 401 meV, though the levels' orbitals weren't examined.", "Without the coupling, the conduction edge isn't a threefold level that lies clear of the other bands, so it gets no split-off energy.", "Spins at the valence edge: the band's two branches lie within 1 meV of each other. Near Γ they have no splitting that is linear in k, or one with a coefficient under 0.05 eV Å.", "Spins at the conduction edge: the band's two branches lie within 1 meV of each other. Near Γ they have no splitting that is linear in k, or one with a coefficient under 0.05 eV Å."]}, "run_times": {"this_property": ["r²SCAN+SOC single point with band energies (8 atoms, 75 k-points, with a search for the band edges over many further k-points): 19 s on 16 vCPUs (AMD EPYC)."]}}